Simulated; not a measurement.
{"formula": "LaPdAl5", "space_group": "P4/mmm", "property": "optical response and colour of a metal", "method": {"name": "r²SCAN", "program": "dft", "known_error": "In our tests on 21 metals, its reflectance near 633 nm missed the measured one by 4 percentage points in the median, but by 19 to 28 in copper, TiN and AuAl₂, and in an earlier test by 38 in VN."}, "notes": ["The spectrum is that of independent particles, without local fields or spin–orbit coupling. The free electrons' damping isn't calculated, but taken as 0.1 eV. The transitions between bands are smeared by 0.1 eV, and their lifetimes, which would smooth peaks and dips, are left out.", "A reflectance is a flat surface's at normal incidence, and the colour is that of its mirror reflection in daylight. They and ε are means over polarisations. The film is free-standing and has that mean ε, and the sunlight is AM1.5G. The sphere is far smaller than the wavelength, and a value for a range is a mean over photon energy.", "r²SCAN misplaces the f levels of La, so the transitions from or to them are unreliable.", "The lowest plasmon is taken as the first energy at which ε₁ rises through zero with an ε₂ under 2, or under 5 if that zero is sharp. The strongest peak of energy loss can lie far higher. Over 8 eV ε₁ often grazes zero, so the plasmon can be many eV wide, and another zero could have counted. Its energy hasn't been tested against measurement."], "values": {"unscreened_plasma_energy_of_free_electrons_eV": 5.05, "least_unscreened_plasma_energy_over_polarisations_eV": 3.55, "polarisation_of_plasmon_and_onset": "across c", "lowest_plasmon_eV": 14.69, "interband_onset_eV": null, "reflectance_percent": {"450 nm": 61, "550 nm": 56, "633 nm": 56, "650 nm": 56}, "permittivity_at_633_nm": {"ε1": 2.5, "ε2": 23}, "interband_ε2": {"0.5 eV": 24, "0.75 eV": 24, "1 eV": 26, "1.25 eV": 25, "1.5 eV": 20, "2 eV": 22, "3 eV": 16, "5 eV": 7.2}, "colour_CIELAB": {"L*": 80, "a*": 0, "b*": -4, "C*": 4}, "sunlight_absorbed_by_an_opaque_piece_percent": 40, "daylight_through_a_10_nm_film_percent": 18, "width_of_hyperbolic_range_eV": 0.0, "absorption_of_a_small_sphere_in_water_um2_per_um3": {"400 to 700 nm": 12, "700 to 1350 nm": 5.3}, "mean_interband_ε2_from_800_to_2500_nm": 24}, "structure": {"cell": {"a": 4.396, "c": 7.083}, "sites": [["La", "1a", 0, 0, 0], ["Pd", "1b", 0, 0, 0.5], ["Al", "1c", 0.5, 0.5, 0], ["Al", "4i", 0, 0.5, 0.3067]], "relaxed_in": "r²SCAN", "starting_structure": "a calculated one from the Open Quantum Materials Database"}, "ground_state": {"method": "r²SCAN", "program": "dft", "energy_above_hull_meV_per_atom": 122, "magnetic_order": "none"}, "notes_on_the_results": {"notes": ["The free electrons' plasma energy is 5.05 eV (5.6 across c and 3.5 along c). The plasmon is given for light polarised across c, where the crystal conducts best. That polarisation's ε₁ first rises through zero at 1.58 eV, but with an ε₂ of 20 that is too damped to count as a plasmon. The lowest zero that is sharp, or has little loss, is the plasmon at 14.69 eV.", "Up to 8 eV, the mean ε₂ of the transitions between bands has a local peak of 25 at 2.4 eV. For light polarised across c, the ε₂ of the transitions between bands is already over 1 at 0.3 eV, the lowest energy that is looked at, so no onset is given. A clear window, in which it stays under 1 just above the plasmon, is looked for only where the plasmon lies under 5 eV.", "At 633 nm, by axis, ε is −1.8 + 22i across c and 11 + 26i along c. Depending on the polarisation, it reflects 57% across c and 53% along c, a contrast of 4 points.", "The absorption of a small sphere of it in water has no strong, clear peak between 0.5 and 5 eV, but rises to 70 μm² per μm³ by 5 eV. The sphere's plasmon needs ε₁ near −3.5 and a small ε₂.", "From 0.60 eV to 1.58 eV, ε₁ is negative for one polarisation and positive for another, and that is the widest of several such stretches. But to count as hyperbolic it has to be larger in size than ε₂ in both, and no such range is 0.05 eV wide. Within that stretch it comes nearest at 0.87 eV, where ε is −19 + 28i across c and 12 + 30i along c."]}, "run_times": {"this_property": ["r²SCAN single point with independent-particle optics (7 atoms, 400 k-points, 100-point k-mesh for the optics, 81 bands, k·p interpolation between the k-points): 26 s on 4 vCPUs (AMD EPYC)."]}}